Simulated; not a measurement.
{"formula": "Na2HPO4", "space_group": "P2_1/c", "property": "large polarons", "method": {"name": "r²SCAN, by Fröhlich's model and Feynman's solution of it, from the band masses, the Born charges and the vibrations at Γ", "program": "dft", "known_error": "In our tests on six simple semiconductors and halides, the electrons' coupling lay within 20% of the value that follows from measurements in five (listed by Devreese, arXiv:cond-mat/0004497) and was half of it in CuCl (whose measured phonon we took from memory), and holes, edges of d or f bands and compounds of Pb, Bi or Po weren't tested."}, "notes": ["Masses are in electron masses, at the polar phonons' energy from each band edge, and α is the Fröhlich coupling. The model leaves out short-range forces, which can trap a carrier whatever its α.", "Here k is in the reciprocal vectors of the cell that is given.", "The remaining notes are on the crystal's structure and ground state.", "The gap in r²SCAN is typically 20 to 30% too narrow, by our tests."], "caution": "Some of these results are doubtful; see the notes after them.", "values": {"electron_frohlich_coupling": 3.31, "electron_polaron_binding_meV": 203, "electron_polaron_mass_m_e": 1.0, "hole_frohlich_coupling": null, "hole_polaron_binding_meV": null, "hole_polaron_mass_m_e": null, "mean_longitudinal_polar_phonon_meV": 59}, "structure": {"cell": {"a": 5.41, "b": 6.823, "c": 10.893, "beta": 116.13}, "sites": [["Na", "2a", 0, 0, 0], ["Na", "2c", 0, 0, 0.5], ["Na", "4e", 0.392, 0.2329, 0.3909], ["H", "4e", 0.044, 0.5053, 0.2643], ["P", "4e", 0.3377, 0.7485, 0.8091], ["O", "4e", 0.2114, 0.5772, 0.8547], ["O", "4e", 0.2174, 0.5537, 0.346], ["O", "4e", 0.2369, 0.7496, 0.655], ["O", "4e", 0.3534, 0.2432, 0.1055]], "relaxed_in": "r²SCAN", "starting_structure": "a calculated one from the Materials Project"}, "ground_state": {"method": "r²SCAN", "program": "dft", "energy_above_hull_meV_per_atom": 0, "magnetic_order": "none"}, "notes_on_the_results": {"notes": ["ε∞ is 2.28 and ε₀ is 6.43, and 1/ε∞ − 1/ε₀, as a mean over directions, is 0.282. The longitudinal polar modes that screen most lie between 22 and 148 meV. One mean stands for them only roughly.", "Electrons, at Γ: the conductivity mass is 0.51, and α uses ⟨√m⟩² = 0.51. Summed over the polar modes, α is 3.31, and with a mean phonon of 59 meV the length √(ħ/2mω) is 11.3 Å. The polaron is bound by 203 meV, and its mass is 1.0.", "Holes, at the zone-boundary point k = (0.5, 0, 0): the conductivity mass is 7.4, and α uses ⟨√m⟩² = 9.2. Summed over the polar modes, α is 14.11, and with a mean phonon of 58 meV the length √(ħ/2mω) is 2.7 Å. The polaron is bound by 1390 meV, and its mass is 8900. With the band's anisotropy, the coupling is taken to add to the polaron's mass as α = 16.43 would in a round band. By direction and band, the masses run from about 4.2 to 24 or more, so one mass stands for them only roughly. The polaron's binding and mass are unsure, since so strongly coupled a carrier may well trap itself and hop, which a large polaron's model doesn't describe. None of these numbers for the holes counts as a value, since in r²SCAN another valley at a point near k = (0, 0.47, 0), or a flat stretch of the band, lies within 0.05 eV of their edge, and the model leaves that out."]}, "run_times": {"this_property": ["r²SCAN DFPT Γ-point phonons, permittivity and Born charges with their ground state (32 atoms, 30 k-points, further k-points of its own for the field's response): 67 s on 16 vCPUs (AMD EPYC).", "r²SCAN single point with band energies, 3 runs (32 atoms, 30 k-points): from 7 s (bands at 9 k-points) to 19 s (bands at 105 k-points) on 16 vCPUs (AMD EPYC), summing to 43 s.", "r²SCAN single point with band energies, 2 runs (32 atoms, 30 k-points, bands at 5 k-points): 13 to 16 s each on 4 vCPUs (AMD EPYC).", "Together these used 31 vCPU-minutes."]}}